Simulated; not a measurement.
{"material": "amorphous SiO₂/largely crystalline HfO₂ with an oxide layer of 75% Dy and 25% Zr", "family": "dipole layers between amorphous silica and largely crystalline hafnia", "design": {"dopant": "Dy", "codopant": "Zr", "share": 25}, "added_cations_1e14_per_cm2": {"Dy": 5.44, "Zr": 1.81}, "method": "Learned potentials made this structure. NEP89 quenched the two films, and PET-MAD relaxed them, and then, with every mass set to 25 u, melted the middle of the stack at 5000 K, held it at 3200 K for 4.5 ps, cooled it to 1400 K in 9 ps and then to 100 K, and relaxed it. r²SCAN in our DFT code at 500 eV (PAW, Γ point, dipole correction) then relaxed it for up to 12 steps, towards 0.12 eV/Å. Atoms tagged 0 stayed where the potentials put them, and those tagged 2 moved as one body. The undoped stacks' and crystalline oxides' values were calculated beforehand in our DFT code, with the same PAW files. A threshold shift is the vacuum step of a blank, which is the same stack with a layer of HfO₂, less this stack's. The learned potential is poor for open 4f shells, so it melted Y in place of Dy, and only the DFT relaxation tells the two apart. There Dy is trivalent, with its 4f electrons held in the core, so their levels are left out of the gap.", "check_against_measurements": "This method missed its check: for six elements, differences between mean shifts were 0.32 V off, where 0.25 was allowed and predicting no change gives 0.44. That supports a large change's direction, and not its size. The other quantities are unchecked. Measured with Dy alone, in other stacks: about −0.25 V from a 1 nm cap, of which an unknown share reached the interface (Van Elshocht et al., Journal of Vacuum Science and Technology B 27, 209, 2009). No measured shift was compared for Zr.", "limits": "There is no silicon channel, gate metal or fixed charge, and the layer was put at the interface by hand. The potentials have no explicit long-range electrostatics. PET-MAD's energies favour large dipoles more than r²SCAN's do, so it probably exaggerates differences between layers. The slab's free faces can set its gap. The melt's height is fixed by an assumed volume for each oxide, which the added thickness mostly repeats.", "note": "This is one small glass. Its step scatters from glass to glass by 0.6 to 1.2 V, depending on the layer, so only the mean of many is a prediction. A state's shares are as our DFT code divides it among the atoms, and another division would give other shares.", "caution": "Some of these results are doubtful; see the notes after them.", "zero_of_the_shifts": "The blank only adds HfO₂ to HfO₂, which should shift nothing, yet its vacuum step lies 0.26 ± 0.05 V from that of the stack with no layer, for an unknown cause. So the zero of these shifts is unsure by about that much, and those from the blank were mostly more negative than the measured ones.", "threshold_shift_of_all_cells_V": {"mean": -0.361, "standard_error": 0.074, "cells": 127, "mean_from_the_stack_with_no_layer": -0.1}, "r2SCAN": {"vacuum_step_hafnia_less_silica_eV": -1.456, "slab_gap_eV": 4.228, "highest_filled_state_shares": {"Si": 0.0, "O": 0.95, "Hf": 0.03, "Dy": 0.01, "Zr": 0.0}, "lowest_empty_state_shares": {"Si": 0.0, "O": 0.36, "Hf": 0.39, "Dy": 0.0, "Zr": 0.26}, "threshold_shift_V": -0.377, "largest_force_left_eV_per_angstrom": 0.099, "dopants": {"Dy": {"effective_coordination_number": 5.65, "oxygen_bond_angstrom": 2.273, "share_of_its_oxygens_on_Si": 0.29, "share_of_its_oxygens_on_Hf": 0.71}, "Zr": {"effective_coordination_number": 4.09, "oxygen_bond_angstrom": 2.008, "share_of_its_oxygens_on_Si": 0.22, "share_of_its_oxygens_on_Hf": 0.67}}, "Si_O_Si_bridges": 43, "oxygens_on_one_Si": 10, "O_O_bonds": 0}, "structure_from_the_learned_potentials": {"cell_angstrom": [10.5, 10.5, 29.0], "elements": "Si O O O O Si O Si O O O O O O O O Si O O O O Si Si O Si Si Si Si O O O O O O O O O Si O O O Si Si O O O Si O Si Si Si Si O O Si O O O O O O O Si Si O O Si Si O Si O O Hf O O O Hf O O Hf O Hf Hf Hf O O O Hf Hf Hf O O O O O O O O O O O Hf O Hf Hf O O O Hf Hf O Hf O Hf O O O O O Hf Hf O O O O O Hf O O O O Hf Hf O Hf O O O O O O O Hf Hf Dy O O Zr O Dy O O O O Dy Dy O O Zr O O O Dy O Dy", "tags": "111110011001101000000000011101110111111111001001100110110110101100000001212111111121211212121212122122221121111111212222212221112212211122221222111111111111111111111", "positions_angstrom": [[2.543, 9.844, 10.92], [5.604, 3.795, 10.915], [8.116, 8.038, 12.721], [2.305, 8.196, 10.924], [3.944, 10.334, 10.232], [8.188, 0.898, 6.67], [1.486, 5.811, 5.021], [5.693, 1.023, 13.582], [10.261, 7.29, 11.012], [5.612, 6.841, 7.018], [10.018, 4.666, 8.28], [8.24, 3.449, 10.012], [9.535, 4.168, 15.294], [2.063, 1.444, 7.641], [8.714, 9.201, 10.317], [3.98, 1.221, 5.692], [5.26, 0.381, 6.263], [0.76, 6.857, 7.336], [5.217, 0.581, 7.864], [10.128, 4.132, 5.774], [8.543, 2.496, 6.997], [6.962, 6.324, 7.816], [1.515, 7.2, 5.93], [6.756, 0.891, 5.858], [4.861, 9.972, 8.972], [1.335, 6.903, 10.855], [9.677, 2.643, 10.33], [8.602, 1.903, 12.999], [9.312, 0.175, 5.696], [4.869, 1.862, 12.479], [7.495, 5.486, 11.575], [2.931, 3.453, 11.514], [3.102, 7.544, 6.144], [10.286, 9.222, 12.707], [9.708, 1.627, 14.115], [2.408, 0.004, 12.347], [6.261, 9.436, 9.6], [0.099, 4.874, 14.31], [1.424, 10.409, 9.886], [10.331, 1.762, 9.11], [6.588, 5.445, 9.142], [4.485, 3.359, 12.036], [1.259, 4.335, 5.735], [4.125, 8.691, 8.279], [1.567, 5.953, 9.548], [7.865, 5.227, 6.951], [2.407, 1.551, 6.011], [9.533, 5.671, 13.299], [8.014, 5.052, 13.039], [0.943, 5.465, 8.158], [9.067, 4.085, 7.029], [7.744, 9.173, 9.012], [4.483, 4.251, 13.386], [0.387, 9.993, 7.56], [9.311, 8.479, 11.642], [8.083, 3.443, 13.014], [1.448, 0.438, 5.315], [9.272, 1.62, 11.537], [5.277, 9.965, 13.428], [7.754, 7.709, 8.249], [0.333, 3.653, 10.933], [8.077, 10.421, 8.015], [6.994, 4.483, 10.381], [1.528, 4.169, 11.919], [0.643, 8.482, 5.378], [5.111, 9.277, 5.939], [0.287, 9.986, 5.937], [4.492, 8.036, 6.822], [2.027, 2.975, 5.277], [0.948, 0.635, 8.561], [1.867, 4.512, 7.238], [3.263, 4.435, 18.309], [8.536, 9.736, 22.44], [0.822, 6.537, 19.286], [4.655, 9.729, 23.927], [1.109, 3.57, 17.069], [0.181, 0.686, 19.918], [1.641, 0.6, 18.514], [4.066, 1.542, 17.825], [5.868, 7.972, 19.847], [3.57, 6.158, 16.088], [9.675, 7.896, 19.72], [0.701, 0.974, 23.537], [0.85, 9.743, 16.917], [7.421, 0.987, 22.157], [8.497, 6.929, 15.97], [9.65, 9.661, 15.623], [5.953, 0.982, 23.551], [7.987, 4.974, 16.411], [3.293, 6.22, 22.446], [5.987, 5.949, 19.713], [1.846, 9.722, 23.965], [1.045, 3.846, 13.473], [4.656, 6.224, 23.928], [3.382, 6.306, 20.35], [1.848, 6.219, 23.965], [9.97, 8.57, 17.879], [7.101, 6.236, 23.979], [1.851, 2.721, 23.964], [2.149, 8.208, 17.605], [4.706, 4.48, 21.963], [0.704, 7.973, 23.542], [4.702, 0.977, 21.965], [0.703, 4.472, 23.541], [5.967, 2.184, 16.918], [6.07, 2.34, 19.233], [4.658, 2.732, 23.92], [4.512, 8.149, 18.467], [7.639, 0.994, 19.369], [2.473, 8.042, 19.574], [0.769, 2.809, 19.744], [4.536, 0.896, 19.75], [8.878, 6.118, 20.402], [9.788, 4.342, 19.812], [9.948, 0.986, 21.953], [6.146, 10.171, 19.983], [9.953, 7.981, 21.958], [4.706, 7.972, 21.968], [9.906, 9.736, 23.911], [5.952, 4.482, 23.553], [8.539, 6.236, 22.446], [9.126, 4.788, 18.022], [7.424, 7.984, 22.16], [7.101, 2.733, 23.973], [7.098, 9.733, 23.97], [8.864, 9.976, 20.328], [4.972, 5.365, 14.875], [7.619, 8.06, 18.955], [2.175, 0.972, 22.149], [9.907, 6.23, 23.919], [8.64, 2.712, 20.292], [8.537, 2.736, 22.442], [3.292, 9.723, 22.448], [0.839, 9.203, 20.073], [2.282, 2.585, 18.32], [7.817, 2.854, 16.654], [9.95, 4.484, 21.957], [2.179, 7.971, 22.156], [7.423, 4.489, 22.162], [2.175, 4.472, 22.151], [3.512, 2.637, 20.276], [9.909, 2.732, 23.913], [5.954, 7.979, 23.555], [3.291, 2.724, 22.443], [10.037, 7.8, 14.544], [9.494, 0.955, 18.307], [1.69, 8.935, 15.208], [4.552, 4.679, 19.819], [5.915, 4.472, 16.472], [1.688, 5.706, 17.237], [7.031, 5.51, 14.251], [6.149, 8.647, 15.711], [5.467, 1.602, 15.081], [1.693, 5.795, 12.006], [3.856, 8.26, 16.126], [0.961, 0.209, 13.865], [0.84, 6.036, 15.132], [7.294, 0.981, 13.23], [6.318, 8.355, 13.788], [1.184, 0.985, 15.942], [3.439, 9.731, 20.349], [6.942, 0.492, 17.516], [7.968, 8.954, 16.966], [4.796, 7.169, 13.975], [9.911, 2.209, 16.316]]}, "structure_after_r2SCAN": {"cell_angstrom": [10.5, 10.5, 29.0], "elements": "Si O O O O Si O Si O O O O O O O O Si O O O O Si Si O Si Si Si Si O O O O O O O O O Si O O O Si Si O O O Si O Si Si Si Si O O Si O O O O O O O Si Si O O Si Si O Si O O Hf O O O Hf O O Hf O Hf Hf Hf O O O Hf Hf Hf O O O O O O O O O O O Hf O Hf Hf O O O Hf Hf O Hf O Hf O O O O O Hf Hf O O O O O Hf O O O O Hf Hf O Hf O O O O O O O Hf Hf Dy O O Zr O Dy O O O O Dy Dy O O Zr O O O Dy O Dy", "tags": "111110011001101000000000011101110111111111001001100110110110101100000001212111111121211212121212122122221121111111212222212221112212211122221222111111111111111111111", "positions_angstrom": [[2.562, 9.824, 10.889], [5.685, 3.7, 10.83], [8.262, 7.891, 12.649], [2.371, 8.169, 10.88], [3.944, 10.357, 10.206], [8.188, 0.898, 6.67], [1.486, 5.811, 5.021], [5.844, 0.87, 13.407], [10.347, 7.205, 10.911], [5.612, 6.841, 7.018], [10.018, 4.666, 8.28], [8.304, 3.408, 9.965], [9.692, 4.019, 15.182], [2.063, 1.444, 7.641], [8.755, 9.15, 10.288], [3.98, 1.221, 5.692], [5.26, 0.381, 6.263], [0.76, 6.857, 7.336], [5.217, 0.581, 7.864], [10.128, 4.132, 5.774], [8.543, 2.496, 6.997], [6.962, 6.324, 7.816], [1.515, 7.2, 5.93], [6.756, 0.891, 5.858], [4.861, 9.972, 8.972], [1.433, 6.853, 10.808], [9.752, 2.641, 10.275], [8.719, 1.79, 12.918], [9.312, 0.175, 5.696], [4.981, 1.721, 12.342], [7.567, 5.396, 11.546], [3.038, 3.369, 11.389], [3.102, 7.544, 6.144], [10.412, 9.109, 12.611], [9.782, 1.486, 14.071], [2.487, -0.03, 12.32], [6.269, 9.436, 9.595], [0.247, 4.727, 14.197], [1.418, 10.398, 9.885], [10.342, 1.767, 9.034], [6.621, 5.435, 9.139], [4.58, 3.223, 11.936], [1.259, 4.335, 5.735], [4.125, 8.691, 8.279], [1.672, 5.919, 9.499], [7.865, 5.227, 6.951], [2.407, 1.551, 6.011], [9.677, 5.522, 13.192], [8.144, 4.929, 12.976], [0.943, 5.465, 8.158], [9.067, 4.085, 7.029], [7.752, 9.169, 9.007], [4.598, 4.084, 13.304], [0.387, 9.993, 7.56], [9.412, 8.389, 11.564], [8.165, 3.318, 12.966], [1.448, 0.438, 5.315], [9.451, 1.593, 11.48], [5.395, 9.818, 13.294], [7.754, 7.709, 8.249], [0.43, 3.653, 10.819], [8.077, 10.421, 8.015], [7.054, 4.43, 10.333], [1.648, 4.097, 11.807], [0.643, 8.482, 5.378], [5.111, 9.277, 5.939], [0.287, 9.986, 5.937], [4.492, 8.036, 6.822], [2.027, 2.975, 5.277], [0.948, 0.635, 8.561], [1.867, 4.512, 7.238], [3.514, 4.27, 18.168], [8.921, 9.548, 22.251], [1.166, 6.36, 19.146], [5.04, 9.542, 23.737], [1.404, 3.404, 16.852], [0.516, 0.522, 19.746], [2.027, 0.421, 18.406], [4.385, 1.392, 17.631], [6.141, 7.778, 19.649], [3.779, 5.977, 15.993], [9.966, 7.721, 19.526], [1.086, 0.787, 23.348], [1.1, 9.569, 16.812], [7.806, 0.8, 21.968], [8.718, 6.754, 15.843], [9.886, 9.516, 15.492], [6.338, 0.794, 23.361], [8.206, 4.833, 16.348], [3.678, 6.033, 22.257], [6.315, 5.752, 19.442], [2.231, 9.535, 23.775], [1.174, 3.7, 13.343], [5.04, 6.036, 23.739], [3.768, 6.142, 20.164], [2.233, 6.032, 23.776], [10.251, 8.285, 17.659], [7.486, 6.048, 23.789], [2.236, 2.533, 23.775], [2.431, 8.053, 17.454], [5.09, 4.292, 21.774], [1.089, 7.785, 23.352], [5.087, 0.79, 21.776], [1.088, 4.285, 23.351], [6.237, 2.013, 16.759], [6.379, 2.143, 19.074], [5.044, 2.544, 23.73], [4.838, 7.978, 18.23], [7.952, 0.806, 19.174], [2.777, 7.847, 19.406], [1.098, 2.641, 19.527], [4.838, 0.703, 19.563], [9.215, 5.934, 20.218], [10.131, 4.171, 19.637], [10.333, 0.799, 21.764], [6.465, 9.99, 19.789], [10.338, 7.793, 21.768], [5.091, 7.784, 21.779], [10.291, 9.548, 23.722], [6.337, 4.295, 23.363], [8.924, 6.048, 22.257], [9.514, 4.66, 17.847], [7.809, 7.796, 21.971], [7.486, 2.546, 23.783], [7.483, 9.546, 23.78], [9.202, 9.793, 20.142], [5.158, 5.171, 14.78], [7.913, 7.894, 18.796], [2.56, 0.785, 21.96], [10.292, 6.043, 23.73], [8.998, 2.512, 20.091], [8.922, 2.549, 22.252], [3.676, 9.536, 22.258], [1.147, 9.025, 19.852], [2.584, 2.417, 18.096], [8.089, 2.732, 16.693], [10.335, 4.296, 21.768], [2.564, 7.783, 21.967], [7.808, 4.302, 21.973], [2.56, 4.284, 21.962], [3.85, 2.452, 20.096], [10.294, 2.544, 23.724], [6.339, 7.792, 23.366], [3.676, 2.536, 22.253], [10.258, 7.65, 14.435], [9.844, 0.713, 18.114], [1.866, 8.769, 15.076], [4.89, 4.472, 19.606], [6.124, 4.26, 16.364], [1.905, 5.544, 17.096], [7.19, 5.392, 14.2], [6.38, 8.501, 15.54], [5.733, 1.478, 14.908], [1.807, 5.728, 11.944], [4.085, 8.083, 15.954], [1.043, 0.083, 13.824], [1.024, 5.873, 15.006], [7.431, 0.82, 12.998], [6.451, 8.201, 13.626], [1.414, 0.833, 15.866], [3.797, 9.51, 20.168], [7.241, 0.317, 17.328], [8.206, 8.78, 16.792], [4.95, 6.991, 13.899], [10.145, 2.087, 16.233]]}, "notes_on_the_results": {"known_limit": "Where our DFT code holds a lanthanide's 4f shell in the core, it uses pslibrary's PAW files with an added f projector. That projector was set by agreement with VASP, so a repeat in VASP isn't wholly independent. "}, "run_times": ["melt and quench of 2 cells with the learned potential PET-MAD, 64 runs (165 atoms): 3,005 to 5,240 s each on 4 vCPUs (AMD EPYC).", "r²SCAN relaxation in our DFT code, 128 runs (165 atoms): 149 to 958 s each on 16 vCPUs (AMD EPYC, Intel Xeon).", "HSE06 single point in our DFT code, 4 runs (165 atoms): 611 to 1,019 s each on 16 vCPUs (AMD EPYC, Intel Xeon)."]}